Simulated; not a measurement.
{"formula": "MgPd2In2", "space_group": "P4/mbm", "property": "orbital make-up of the electronic states", "method": {"name": "r²SCAN, with Löwdin's projections of the states", "program": "our DFT code", "known_error": "In our tests on 61 crystals, our DFT code and VASP agreed within 0.05 eV on a centre and 1 point on a share nine times in ten, but another choice of orbitals often changes a share by 10 to 60% of itself, and typically moves a centre by 0.1 eV, or by 0.3 for an early metal's d and 0.7 for a metal's p."}, "notes": ["Our DFT code projects the states on free atoms' orbitals, made orthogonal by Löwdin's method, and our own script averages over energy, so counts and shares are approximate.", "A shell's centre is the mean energy of the middle 80% of its filled states, over all its element's atoms, and its marks are the means around their 10% and 90% points. Its count includes its share of the bonds, so a formally empty shell has one too.", "Energies are from the Fermi level, and states are counted down to −12 eV, or −17 for In 5s and In 5p. A shell may have gaps between its marks, so its centre is a mean and needn't be a level. Weight in a distant band can pull a mark far out, and the centre too.", "Densities of states are of both spins, and are converged to about 5%, except beside narrow peaks and in dips. Those at the Fermi level are averaged over about 0.1 eV, so beside a steep edge they take in its tail.", "The rest of the states lies in shells that aren't named, such as most elements' outer s, or in no orbital, as between the atoms. Most metals' empty p shells aren't projected on, so their neighbours' counts and shares take in part of that weight.", "These states are calculated without spin–orbit coupling, which would split In 5p."], "structure": {"cell": {"a": 7.321, "c": 3.474}, "sites": [["Mg", "2a", 0, 0, 0], ["Pd", "4g", 0.1449, 0.6449, 0], ["In", "4h", 0.3455, 0.8455, 0.5]], "relaxed_in": "r²SCAN", "starting_structure": "a calculated one from the Alexandria database"}, "values": {"filled_shells": {"Pd 4d": {"electrons_per_atom": 9.4, "centre_eV": -3.55, "lower_mark_eV": -4.9, "upper_mark_eV": -2.3}, "In 5s": {"electrons_per_atom": 1.1, "centre_eV": -6.41, "lower_mark_eV": -8.6, "upper_mark_eV": -2.2}, "In 5p": {"electrons_per_atom": 2.4, "centre_eV": -3.34, "lower_mark_eV": -6.9, "upper_mark_eV": -0.7}}, "states_at_the_fermi_level_per_eV_per_atom": 0.21, "mean_states_per_eV_per_atom_in_ranges_from_the_fermi_level": {"−1.5 to 0 eV": 0.33, "−0.3 to 0 eV": 0.21, "0 to 0.3 eV": 0.18, "0 to 1.5 eV": 0.28}, "shares_at_the_fermi_level_percent": {"In 5p": 55, "Pd 4d": 20, "In 5s": 8, "the rest": 17}, "states_at_the_fermi_level_per_eV_per_atom_of_its_element": {"Pd 4d": 0.1, "In 5s": 0.04, "In 5p": 0.28}}, "ground_state": {"method": "r²SCAN", "program": "our DFT code", "energy_above_hull_meV_per_atom": 59, "magnetic_order": "none"}, "notes_on_the_results": {"notes": ["Within 1.5 eV of the Fermi level the density of states, per eV and atom and averaged over about 0.1 eV, is highest (0.51) at −1.45 eV. It stays above half of that from −2.33 to −0.33 eV, which reaches beyond those 1.5 eV. Within 1.5 eV of the Fermi level it is lowest (0.14) at +0.50 eV.", "The remaining notes are on the crystal's structure and ground state.", "The crystal lies 59 meV per atom above another structure of this formula, one from Alexandria in space group P-3m1."]}, "run_times": {"this_property": ["Our DFT code, r²SCAN single point with density of states (10 atoms, 250 k-points, 1,539-point k-mesh for the density of states): 17 s on 16 vCPUs (Intel Xeon)."]}}